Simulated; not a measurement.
{"formula": "Mg6Cu16Si7", "space_group": "Fm-3m", "property": "vacancy", "of": {"defect": "Cu vacancy", "site": ["Cu", "32f", 0.3319, 0.3319, 0.3319], "charge": 0}, "method": {"name": "r²SCAN supercell, relaxed in a fixed cell", "program": "dft", "known_error": "In 25 pure metals the vacancy's energy was 0.3 eV from the measured one on average and up to 1.1 eV off; no alloy or metallic compound was checked, and of magnetic compounds only two oxides, whose O vacancies were 0.3 and 0.9 eV too high."}, "notes": ["It is in a supercell of 58 atoms that repeats every 8.2 Å.", "In the compound the chemical potential of Cu is at most its element's, and wherever it is lower, the vacancy costs less by as much.", "An element's sites are numbered in the order in which the structure lists them."], "structure": {"cell": {"a": 11.584}, "sites": [["Mg", "24e", 0.2965, 0, 0], ["Cu", "32f", 0.1201, 0.1201, 0.1201], ["Cu", "32f", 0.3319, 0.3319, 0.3319], ["Si", "4a", 0, 0, 0], ["Si", "24d", 0, 0.25, 0.25]], "relaxed_in": "r²SCAN", "starting_structure": "a measured one from the Crystallography Open Database"}, "values": {"formation_energy_with_its_atom_put_in_its_element_eV": 0.63, "the_same_with_no_atom_moved_eV": 0.72, "element_as": "fcc Cu (space group Fm-3m)", "change_of_net_moment_muB": 0.0}, "ground_state": {"method": "r²SCAN", "program": "dft", "energy_above_hull_meV_per_atom": 0, "magnetic_order": "none"}, "notes_on_the_results": {"notes": ["Of the sites that DFT relaxed, the cheapest is Cu2.", "Relaxing moves the nearest atoms: 3 Si by 0.05 Å inwards; 6 Cu by 0.03 Å inwards on average; 3 Mg by 0.01 Å inwards.", "A learned potential (PET-OMat) gave DFT its first guesses, and found no other low minimum by pushing the atoms around this vacancy. Also relaxed: Cu1, 0.05 eV higher (its largest move is Mg's 0.13 Å)."]}, "run_times": {"this_property": ["The learned potential PET-OMat, relaxations of a supercell with a vacancy (57 atoms, 2 defect positions): 44 s on 16 vCPUs (Intel Xeon).", "r²SCAN relaxation in a fixed cell, 3 runs (25 k-points, 4 steps): from 57 s (57 atoms) to 1.7 min (58 atoms) on 16 vCPUs (Intel Xeon), summing to 3.7 min.", "r²SCAN single point, 9 runs: from 39 s (57 atoms, 25 k-points) to 4.4 min (57 atoms, 196 k-points) on 16 vCPUs (Intel Xeon), summing to 21 min.", "r²SCAN single point (29 atoms, 50 k-points): 12 s on 4 vCPUs (AMD EPYC 9R45).", "Together these used 6.8 vCPU-hours.", "Its runs, timed or not, include those on the perfect crystal, but not any shared ones behind its element's energy."]}}